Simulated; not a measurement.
{"material": "amorphous Mg₁O₀.₇₃N₀.₁₈ on 4H-SiC", "family": "amorphous insulators on GaN and silicon carbide", "design": {"channel": "4H-SiC", "host": "Mg", "guest": null, "share": 0.5, "nitrogen": 0.2}, "what": "one cell of amorphous Mg₁O₀.₇₃N₀.₁₈", "formula": "Mg71N12O53", "method": "Quenched from the melt with the learned potential PET-MAD, which also gave the vibrations, and relaxed with its cell in r²SCAN (our DFT code). The gap with vibrations is from one snapshot, so its difference from the gap at rest is noisy. A gap is at Γ. It passes over one filled level for every 20 anions, and up to as many empty ones that are spread over fewer than ten atoms. The optical permittivity is from r²SCAN in VASP.", "check_against_measurements": {"summary": "Barriers for holes were compared with 18 photoemission values from three groups, mostly of simple oxides on GaN. A change of insulator within one group's values was 0.63 eV off, against 1.03 eV for predicting no change, but among the metal oxides alone it was hardly better than predicting no change. Barriers for electrons failed the same check (1.6 eV off, no better than no change), and oxynitrides, the interface's own dipole and the other properties are unchecked.", "properties": {"barrier for holes": {"bar": "missed, with an error in a change of 0.63 eV, where 0.5 was allowed and predicting no change gives 1.03", "least_change_taken_as_resolved": "0.65 eV"}}, "failed": {"barrier for electrons": "an error in a change of 1.63 eV, against a bar of 0.50 and 1.60 for predicting no change"}}, "known_limit": "Against 12 measured cases on GaN and SiC, ten of this method's conduction edges were within about 0.8 eV, as often high as low. MgO's was about 3 eV too low, and that of an oxide of Al and Ti 1.5 eV too high. So a change in the barrier for electrons between insulators was no better than predicting none.", "caveats": ["By our own rule, a cell is partly crystallised if its cations' strongest Bragg peak is over half a perfect crystal's. Glassy ones have 0.15 to 0.4 of it, and some lie between.", "The hybrid's gaps of these glasses can miss those of real films by about 2 eV either way. Silica's is 9.9 eV against a measured 8.9 (Afanas'ev and Stesmans, 2000), and MgO's barriers on GaN are 2.3 eV for holes and 0.1 for electrons, against a measured 1.2 and 2.8 (Supardan and colleagues, 2019)."], "quench_ps": 14.4, "partly_crystallised": false, "density_g_cm3": 2.835, "optical_permittivity_zz": 3.345, "gap_ev": {"r2scan": 2.144, "hse06": 2.887, "dielectric_dependent_pbe0": 3.996, "dielectric_dependent_pbe0_with_vibrations": 3.773}, "cations": {"Mg": {"anions_around": 4.366, "median_bond_angstrom": 2.037}}, "largest_force_left_ev_angstrom": 0.018, "structure_from_learned_potential": {"lattice_angstrom": [[11.724, 0.0, 0.0], [0.0, 11.724, 0.0], [0.0, 0.0, 11.724]], "sites_fractional": [["O", 0.4367, 0.3183, 0.0034], ["O", 0.0426, 0.9622, 0.985], ["O", 0.2202, 0.3436, 0.6247], ["Mg", 0.888, 0.5591, 0.0398], ["O", 0.1929, 0.5149, 0.144], ["Mg", 0.3343, 0.7184, 0.9356], ["Mg", 0.1382, 0.0514, 0.8847], ["O", 0.5875, 0.4339, 0.5995], ["O", 0.6769, 0.3151, 0.8529], ["Mg", 0.3436, 0.7406, 0.6467], ["Mg", 0.9064, 0.4909, 0.3538], ["Mg", 0.0501, 0.2912, 0.9539], ["Mg", 0.0103, 0.1862, 0.6851], ["O", 0.6539, 0.2216, 0.1066], ["Mg", 0.9328, 0.7294, 0.1862], ["Mg", 0.3876, 0.9539, 0.964], ["O", 0.133, 0.2897, 0.1278], ["Mg", 0.183, 0.5447, 0.9784], ["Mg", 0.2089, 0.3229, 0.7925], ["Mg", 0.3595, 0.5601, 0.187], ["Mg", 0.3731, 0.1532, 0.8645], ["O", 0.1656, 0.708, 0.9093], ["Mg", 0.8083, 0.2127, 0.8729], ["O", 0.7473, 0.4693, 0.0649], ["Mg", 0.4176, 0.4674, 0.9206], ["Mg", 0.4075, 0.9685, 0.4627], ["O", 0.0417, 0.3273, 0.7764], ["O", 0.5304, 0.4895, 0.2014], ["Mg", 0.2705, 0.8335, 0.2523], ["O", 0.0628, 0.9586, 0.4849], ["O", 0.0185, 0.4637, 0.9836], ["O", 0.3898, 0.5955, 0.0298], ["Mg", 0.6961, 0.4656, 0.2373], ["N", 0.478, 0.8168, 0.9329], ["Mg", 0.2372, 0.3582, 0.2488], ["O", 0.5283, 0.9683, 0.1685], ["Mg", 0.1253, 0.6074, 0.5037], ["Mg", 0.0424, 0.8579, 0.343], ["Mg", 0.8044, 0.3094, 0.088], ["Mg", 0.4809, 0.4415, 0.3733], ["Mg", 0.0209, 0.293, 0.3835], ["Mg", 0.3803, 0.0392, 0.1985], ["Mg", 0.9977, 0.4833, 0.8175], ["N", 0.1673, 0.7295, 0.3877], ["O", 0.8367, 0.973, 0.5948], ["Mg", 0.1317, 0.6275, 0.252], ["Mg", 0.5152, 0.3087, 0.169], ["N", 0.2656, 0.4711, 0.8477], ["O", 0.8475, 0.4483, 0.5599], ["O", 0.4972, 0.6902, 0.6805], ["O", 0.4471, 0.227, 0.74], ["N", 0.0182, 0.0405, 0.2553], ["O", 0.4008, 0.7238, 0.2455], ["Mg", 0.6847, 0.0298, 0.5081], ["O", 0.2887, 0.9396, 0.1006], ["Mg", 0.4699, 0.5454, 0.603], ["O", 0.3872, 0.8104, 0.5033], ["Mg", 0.997, 0.926, 0.6425], ["O", 0.3019, 0.5879, 0.5746], ["Mg", 0.7638, 0.8344, 0.6741], ["Mg", 0.3439, 0.6525, 0.4098], ["Mg", 0.6364, 0.0526, 0.0681], ["O", 0.7088, 0.7952, 0.8416], ["N", 0.8955, 0.3284, 0.253], ["Mg", 0.2213, 0.5089, 0.6923], ["N", 0.2877, 0.994, 0.3437], ["O", 0.5299, 0.0663, 0.4216], ["Mg", 0.1388, 0.0739, 0.3731], ["O", 0.3688, 0.2175, 0.2048], ["O", 0.4099, 0.2924, 0.4663], ["Mg", 0.7137, 0.4719, 0.8866], ["Mg", 0.0405, 0.4312, 0.1497], ["Mg", 0.2856, 0.2609, 0.0558], ["O", 0.0862, 0.0466, 0.7246], ["O", 0.8851, 0.8171, 0.3142], ["Mg", 0.6066, 0.9355, 0.8507], ["Mg", 0.568, 0.2324, 0.4596], ["O", 0.7717, 0.9552, 0.098], ["Mg", 0.6166, 0.969, 0.3089], ["O", 0.7541, 0.5726, 0.3539], ["Mg", 0.3425, 0.1744, 0.3686], ["O", 0.2108, 0.208, 0.9147], ["Mg", 0.2409, 0.9869, 0.6926], ["Mg", 0.5134, 0.0853, 0.6546], ["Mg", 0.4889, 0.8087, 0.1146], ["Mg", 0.2484, 0.3897, 0.4656], ["Mg", 0.7526, 0.0739, 0.7091], ["N", 0.9137, 0.2013, 0.0078], ["O", 0.9366, 0.7862, 0.7261], ["O", 0.9717, 0.5714, 0.215], ["O", 0.8565, 0.1986, 0.7228], ["Mg", 0.8554, 0.9729, 0.2425], ["O", 0.9638, 0.2214, 0.5216], ["O", 0.0991, 0.7956, 0.1726], ["O", 0.5698, 0.5467, 0.8949], ["O", 0.6193, 0.3278, 0.3289], ["O", 0.5222, 0.6011, 0.4452], ["O", 0.1984, 0.8261, 0.6597], ["Mg", 0.7746, 0.7398, 0.4083], ["Mg", 0.2115, 0.8588, 0.4899], ["O", 0.8446, 0.5557, 0.8195], ["Mg", 0.5722, 0.2372, 0.9516], ["Mg", 0.3456, 0.2341, 0.608], ["Mg", 0.8544, 0.7209, 0.8583], ["Mg", 0.1208, 0.9664, 0.1343], ["Mg", 0.0155, 0.4082, 0.5931], ["O", 0.0631, 0.4546, 0.4344], ["Mg", 0.7369, 0.7997, 0.0442], ["N", 0.6559, 0.1822, 0.5986], ["Mg", 0.5932, 0.3081, 0.7041], ["N", 0.7642, 0.0615, 0.3567], ["O", 0.739, 0.0521, 0.8805], ["N", 0.3157, 0.4849, 0.3397], ["Mg", 0.0556, 0.794, 0.0017], ["O", 0.352, 0.0636, 0.5946], ["O", 0.6266, 0.8195, 0.3919], ["O", 0.2943, 0.0081, 0.8436], ["N", 0.0568, 0.5682, 0.6665], ["O", 0.7503, 0.693, 0.5728], ["Mg", 0.697, 0.5272, 0.5129], ["Mg", 0.5539, 0.7562, 0.5323], ["Mg", 0.0956, 0.7226, 0.749], ["O", 0.507, 0.0791, 0.9432], ["Mg", 0.8064, 0.2792, 0.5862], ["Mg", 0.5654, 0.7017, 0.8306], ["O", 0.6264, 0.7146, 0.138], ["Mg", 0.7506, 0.22, 0.2939], ["Mg", 0.8807, 0.0254, 0.9867], ["Mg", 0.5669, 0.6833, 0.2975], ["N", 0.8939, 0.7281, 0.0214], ["O", 0.1846, 0.2454, 0.3762], ["O", 0.6172, 0.9513, 0.6735], ["Mg", 0.8787, 0.6025, 0.6518], ["Mg", 0.5668, 0.5785, 0.0599], ["Mg", 0.9938, 0.1888, 0.1657], ["Mg", 0.9125, 0.0582, 0.4574]]}, "structure_after_r2scan": {"lattice_angstrom": [[11.467, -0.065, -0.13], [-0.065, 11.614, 0.101], [-0.13, 0.101, 12.061]], "sites_fractional": [["O", 0.4317, 0.3016, 0.9983], ["O", 0.0433, 0.97, 0.9809], ["O", 0.2216, 0.3429, 0.628], ["Mg", 0.8636, 0.5541, 0.9987], ["O", 0.19, 0.5061, 0.1505], ["Mg", 0.3378, 0.713, 0.9346], ["Mg", 0.1496, 0.0515, 0.8831], ["O", 0.6157, 0.4559, 0.6524], ["O", 0.6759, 0.3172, 0.851], ["Mg", 0.3426, 0.7412, 0.6403], ["Mg", 0.9004, 0.4893, 0.3706], ["Mg", 0.0536, 0.2918, 0.9615], ["Mg", 0.0118, 0.1905, 0.6808], ["O", 0.6508, 0.2241, 0.1207], ["Mg", 0.9747, 0.7054, 0.1818], ["Mg", 0.3942, 0.9655, 0.9681], ["O", 0.1293, 0.2825, 0.1245], ["Mg", 0.1878, 0.5426, 0.9892], ["Mg", 0.2074, 0.3249, 0.7937], ["Mg", 0.359, 0.5592, 0.1885], ["Mg", 0.3825, 0.166, 0.873], ["O", 0.1666, 0.7145, 0.9112], ["Mg", 0.8161, 0.2229, 0.8638], ["O", 0.7411, 0.4729, 0.0823], ["Mg", 0.4144, 0.464, 0.926], ["Mg", 0.4022, 0.9638, 0.4545], ["O", 0.0388, 0.3342, 0.771], ["O", 0.5253, 0.4815, 0.204], ["Mg", 0.258, 0.8078, 0.2664], ["O", 0.0538, 0.9534, 0.4776], ["O", 0.0128, 0.4651, 0.9829], ["O", 0.383, 0.5888, 0.0332], ["Mg", 0.6988, 0.4623, 0.2446], ["N", 0.4782, 0.8191, 0.9453], ["Mg", 0.2401, 0.3502, 0.2409], ["O", 0.5167, 0.9583, 0.1703], ["Mg", 0.1241, 0.6157, 0.5183], ["Mg", 0.0388, 0.8641, 0.326], ["Mg", 0.8, 0.3149, 0.0897], ["Mg", 0.4765, 0.4347, 0.3718], ["Mg", 0.0202, 0.2933, 0.3862], ["Mg", 0.377, 0.0402, 0.2118], ["Mg", 0.0032, 0.4887, 0.8189], ["N", 0.1566, 0.7215, 0.3881], ["O", 0.838, 0.9773, 0.5939], ["Mg", 0.1465, 0.5654, 0.3033], ["Mg", 0.508, 0.3106, 0.1662], ["N", 0.2599, 0.4782, 0.8492], ["O", 0.848, 0.4442, 0.5382], ["O", 0.4967, 0.6942, 0.6829], ["O", 0.4483, 0.2165, 0.7358], ["N", 0.0132, 0.0417, 0.2507], ["O", 0.4022, 0.7172, 0.2498], ["Mg", 0.6871, 0.0201, 0.5066], ["O", 0.2825, 0.0398, 0.0731], ["Mg", 0.4772, 0.5456, 0.613], ["O", 0.3836, 0.8047, 0.4976], ["Mg", 0.0005, 0.9257, 0.6389], ["O", 0.3023, 0.5857, 0.5758], ["Mg", 0.7548, 0.8386, 0.665], ["Mg", 0.3505, 0.6457, 0.4177], ["Mg", 0.6258, 0.0567, 0.0906], ["O", 0.7015, 0.8052, 0.8173], ["N", 0.8934, 0.3238, 0.2552], ["Mg", 0.2234, 0.5095, 0.6939], ["N", 0.2724, 0.9738, 0.3357], ["O", 0.4997, 0.0781, 0.3834], ["Mg", 0.1361, 0.0726, 0.3677], ["O", 0.367, 0.2268, 0.2162], ["O", 0.4147, 0.2985, 0.4747], ["Mg", 0.6855, 0.4821, 0.808], ["Mg", 0.0285, 0.4336, 0.1485], ["Mg", 0.2771, 0.2153, 0.0653], ["O", 0.0881, 0.0483, 0.7225], ["O", 0.877, 0.8087, 0.2752], ["Mg", 0.6295, 0.937, 0.8911], ["Mg", 0.5658, 0.2203, 0.4516], ["O", 0.7641, 0.9593, 0.0909], ["Mg", 0.6048, 0.9632, 0.3105], ["O", 0.7459, 0.5767, 0.356], ["Mg", 0.348, 0.1781, 0.3746], ["O", 0.2068, 0.2113, 0.9109], ["Mg", 0.2446, 0.9892, 0.6902], ["Mg", 0.5088, 0.0683, 0.655], ["Mg", 0.4944, 0.7955, 0.1176], ["Mg", 0.2443, 0.3896, 0.4677], ["Mg", 0.7659, 0.0811, 0.7011], ["N", 0.9058, 0.2077, 0.0088], ["O", 0.9375, 0.7898, 0.7294], ["O", 0.9843, 0.5581, 0.2464], ["O", 0.8534, 0.2189, 0.7126], ["Mg", 0.8497, 0.9791, 0.2364], ["O", 0.9611, 0.2135, 0.5164], ["O", 0.1161, 0.8141, 0.163], ["O", 0.5682, 0.5521, 0.8972], ["O", 0.6248, 0.3285, 0.3403], ["O", 0.5256, 0.5845, 0.4561], ["O", 0.1962, 0.8279, 0.6542], ["Mg", 0.7792, 0.7419, 0.397], ["Mg", 0.2033, 0.8572, 0.4836], ["O", 0.8412, 0.566, 0.821], ["Mg", 0.5843, 0.2423, 0.9607], ["Mg", 0.345, 0.2315, 0.6084], ["Mg", 0.8477, 0.7426, 0.8648], ["Mg", 0.1262, 0.985, 0.1309], ["Mg", 0.0119, 0.4155, 0.599], ["O", 0.0722, 0.4555, 0.4456], ["Mg", 0.7694, 0.7901, 0.1136], ["N", 0.6496, 0.1715, 0.5916], ["Mg", 0.5969, 0.2935, 0.7025], ["N", 0.7559, 0.055, 0.3551], ["O", 0.7602, 0.049, 0.8586], ["N", 0.3085, 0.4851, 0.3415], ["Mg", 0.0603, 0.8031, 0.0014], ["O", 0.3486, 0.0611, 0.58], ["O", 0.6238, 0.8141, 0.3879], ["O", 0.31, 0.0148, 0.8343], ["N", 0.0565, 0.575, 0.6705], ["O", 0.7604, 0.6998, 0.5645], ["Mg", 0.6983, 0.5354, 0.5164], ["Mg", 0.5563, 0.7733, 0.5383], ["Mg", 0.1, 0.7272, 0.7558], ["O", 0.5299, 0.0787, 0.9483], ["Mg", 0.8041, 0.2784, 0.5691], ["Mg", 0.5598, 0.7119, 0.8335], ["O", 0.6309, 0.7038, 0.1508], ["Mg", 0.747, 0.2185, 0.2914], ["Mg", 0.8804, 0.0315, 0.9834], ["Mg", 0.5715, 0.6707, 0.3051], ["N", 0.9005, 0.7227, 0.025], ["O", 0.1852, 0.2419, 0.3777], ["O", 0.5977, 0.926, 0.6142], ["Mg", 0.8864, 0.6304, 0.6614], ["Mg", 0.5867, 0.5667, 0.0614], ["Mg", 0.987, 0.1924, 0.1674], ["Mg", 0.9114, 0.0569, 0.4537]]}, "run_times": ["r²SCAN and HSE06 on the channel's crystal in our DFT code (8 atoms): 8 s on 16 vCPUs (Intel Xeon).", "melt, quench and vibrations of the glass with PET-MAD, 6 runs (136 atoms): 2,658 to 3,147 s each on 4 vCPUs (AMD EPYC).", "r²SCAN relaxation of the glass in our DFT code, 6 runs (136 atoms): 67 to 724 s each on 16 vCPUs (AMD EPYC, Intel Xeon).", "levels of the glass in our DFT code, once with HSE06 and twice with dielectric-dependent PBE0, 6 runs (136 atoms): 313 to 885 s each on 16 vCPUs (AMD EPYC, Intel Xeon).", "melt and quench of the insulator on the channel with PET-MAD, 10 runs (307 atoms): 848 to 2,394 s each on 16 vCPUs (AMD EPYC, Intel Xeon).", "r²SCAN relaxation of the stack in our DFT code, 10 runs (403 atoms): 237 to 652 s each on 16 vCPUs (AMD EPYC, Intel Xeon)."]}